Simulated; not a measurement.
{"formula": "CaAg2Zn2", "space_group": "I4/mmm", "property": "electric field gradients and quadrupole couplings", "method": {"name": "r²SCAN", "program": "dft", "known_error": "In our tests on 74 crystals, 83 quadrupole couplings of various elements lay typically 10% from the measured ones, and within 25% four times in five, though small ones can be far off."}, "notes": ["The gradients are for atoms at rest. Vzz is the tensor's principal value of largest size. A coupling is the size of eQVzz/h, for the isotope's tabulated quadrupole moment Q (Stone, IAEA, INDC(NDS)-0833, 2021). A site's number counts its element's sites in the structure's order."], "caution": "Some of these results are doubtful; see the notes after them.", "values": {"sites": {"Ca": {"Vzz_1e21_V_per_m2": 1.39, "asymmetry": 0.0, "isotope": "43Ca", "quadrupole_coupling_size_MHz": 1.37, "highest_NQR_line_MHz": 0.293}, "Ag1": {"Vzz_1e21_V_per_m2": -2.53, "asymmetry": 0.59}, "Ag2": {"Vzz_1e21_V_per_m2": -4.96, "asymmetry": 0.0}, "Zn1": {"Vzz_1e21_V_per_m2": -0.97, "asymmetry": 0.0, "Vzz_axis": "along c", "isotope": "67Zn", "quadrupole_coupling_size_MHz": 2.86, "highest_NQR_line_MHz": 0.859}, "Zn2": {"Vzz_1e21_V_per_m2": -3.38, "asymmetry": 0.0, "Vzz_axis": "along c (towards a neighbouring Ag)", "isotope": "67Zn", "quadrupole_coupling_size_MHz": 9.96, "highest_NQR_line_MHz": 2.99}}}, "structure": {"cell": {"a": 4.194, "c": 22.949}, "sites": [["Ca", "4e", 0, 0, 0.1254], ["Ag", "4c", 0, 0.5, 0], ["Ag", "4e", 0, 0, 0.3192], ["Zn", "4d", 0, 0.5, 0.25], ["Zn", "4e", 0, 0, 0.4299]], "relaxed_in": "r²SCAN", "starting_structure": "a calculated one from the Alexandria database"}, "ground_state": {"method": "r²SCAN", "program": "dft", "energy_above_hull_meV_per_atom": 58, "magnetic_order": "none"}, "notes_on_the_results": {"notes": ["At Ca, Ag1 and Ag2, a coarser mesh of k-points may change the gradient by up to a quarter, or by 0.04 × 10²¹ V/m² where it is small."]}, "run_times": {"this_property": ["r²SCAN single point with electric field gradients, 2 runs (10 atoms): 12 s (1,125 k-points) and 30 s (2,048 k-points) on 16 vCPUs (Intel Xeon)."]}}